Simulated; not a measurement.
{"formula": "NaGe2N3", "space_group": "Cmc2_1", "property": "lattice thermal conductivity", "of": {"temperature_K": 300}, "method": {"name": "the phonons' Boltzmann equation with three-phonon, four-phonon and isotope scattering, and wave-like tunnelling between branches, on forces from r²SCAN", "program": "The DFT code, phono3py 4.13 and FourPhonon 1.3, with our own scripts for the force constants", "known_error": "In our test of r²SCAN near 300 K on 44 crystals that are bonded in three dimensions, it lay typically 13% above single crystals' measured values and 50% above polycrystals', and one in ten was off by a factor of 2."}, "notes": ["The conductivity is a mean over directions, for the perfect lattice as it is at 0 K, whether or not that survives to this temperature.", "The force constants were fitted to the forces in 118 randomly displaced supercells, with Born charges found by perturbation theory with r²SCAN.", "The strongest bonds set the cubic forces' share, which says little of a loosely held atom.", "The carriers' medians are weighted by the heat that each mode carries, and that of the free path needn't be the product of the other two. These medians follow whichever modes still carry the heat, so more scattering can raise them.", "Branches are counted from the lowest at each wavevector.", "The phonons' mesh has 810 wavevectors, and a listed mode's share of the heat is that of all its equivalent wavevectors together. The modes nearest Γ also stand for the longer waves that the mesh misses, so their shares, and those of the lowest frequencies, depend on the mesh.", "Tunnelling between branches is in the conductivity, and is left out of the shares of the heat and of the medians.", "The grains' walls are taken to scatter every phonon. The values by axis within one grain include tunnelling.", "The crystal is taken as perfectly ordered, and any mixing of its elements on one kind of site, as in a solid solution, would usually lower the conductivity, and greatly if their masses differ widely.", "An element's sites are numbered in the order in which the structure lists them.", "Wavevectors q are in the reciprocal axes of the conventional cell.", "The remaining notes are on the crystal's structure and ground state.", "The gap in r²SCAN is typically 20 to 30% too narrow, by our tests."], "structure": {"cell": {"a": 9.873, "b": 5.778, "c": 5.124}, "sites": [["Na", "4a", 0, 0.1623, 0], ["Ge", "8b", 0.1681, 0.3434, 0.4676], ["N", "4a", 0, 0.243, 0.5371], ["N", "8b", 0.2091, 0.3679, 0.1125]], "relaxed_in": "r²SCAN", "starting_structure": "a calculated one from the Materials Project"}, "values": {"conductivity_W_per_m_K": 30, "conductivity_by_axis_W_per_m_K": {"a": 25, "b": 32, "c": 33}, "isotopically_pure_conductivity_W_per_m_K": 31, "conductivity_in_100_nm_grains_W_per_m_K": 13, "conductivity_by_axis_within_one_100_nm_grain_W_per_m_K": {"a": 10, "b": 13, "c": 15}, "frequency_below_which_heat_is_carried_in_100_nm_grains_cm-1": {"50%": 118, "90%": 261}, "percent_of_heat_by_the_lowest_three_branches_in_100_nm_grains": 61, "lattice_thermal_diffusivity_mm2_per_s": 12, "isochoric_heat_capacity_MJ_per_m3_K": 2.43, "heat_carriers": {"median_free_path_nm": 170, "median_speed_km_per_s": 3.8, "median_lifetime_ps": 40, "percent_of_heat_capacity_that_carries_half_the_heat": 0.8}, "frequency_below_which_heat_is_carried_cm-1": {"50%": 72, "90%": 210}, "percent_of_heat_by_frequency_cm-1": {"0 to 50": 27, "50 to 100": 39, "100 to 150": 16, "150 to 200": 7, "200 to 250": 6, "250 to 300": 3, "over 300": 2}, "percent_of_heat_by_branch": {"1": 31, "2": 33, "3": 18, "4": 2, "5": 1, "6": 1, "7 to 36": 14}, "modes_that_carry_the_most_heat": [{"branch": 2, "at": "q = (0, 0, 1/9)", "equivalent_wavevectors": 2, "frequency_cm-1": 33, "speed_km_per_s": 4.5, "lifetime_ps": 310, "percent_of_heat": 2.9}, {"branch": 2, "at": "q = (0, 1/9, 0)", "equivalent_wavevectors": 2, "frequency_cm-1": 29, "speed_km_per_s": 4.6, "lifetime_ps": 320, "percent_of_heat": 2.8}, {"branch": 2, "at": "q = (1/5, 1/9, 0)", "equivalent_wavevectors": 4, "frequency_cm-1": 40, "speed_km_per_s": 4.2, "lifetime_ps": 190, "percent_of_heat": 2.4}, {"branch": 3, "at": "q = (1/5, 0, 0)", "equivalent_wavevectors": 2, "frequency_cm-1": 54, "speed_km_per_s": 7.9, "lifetime_ps": 86, "percent_of_heat": 2.4}, {"branch": 1, "at": "q = (1/5, 1/9, 0)", "equivalent_wavevectors": 4, "frequency_cm-1": 38, "speed_km_per_s": 4.2, "lifetime_ps": 180, "percent_of_heat": 2.4}, {"branch": 1, "at": "q = (1/5, 0, 1/9)", "equivalent_wavevectors": 4, "frequency_cm-1": 41, "speed_km_per_s": 4.2, "lifetime_ps": 160, "percent_of_heat": 2.1}, {"branch": 1, "at": "q = (1/5, 1/9, 1/9)", "equivalent_wavevectors": 8, "frequency_cm-1": 47, "speed_km_per_s": 4.2, "lifetime_ps": 83, "percent_of_heat": 1.9}, {"branch": 3, "at": "q = (0, 1/9, 0)", "equivalent_wavevectors": 2, "frequency_cm-1": 47, "speed_km_per_s": 7.2, "lifetime_ps": 87, "percent_of_heat": 1.8}], "heat_capacity_weighted_anharmonic_linewidth_percent_of_frequency": 0.72, "cubic_forces_at_classical_thermal_displacements_percent_of_harmonic": 14, "four_phonon_percent_of_heat_carrying_phonons_scattering": 6, "tunnelling_percent_of_conductivity": 1}, "ground_state": {"method": "r²SCAN", "program": "dft", "energy_above_hull_meV_per_atom": 0, "magnetic_order": "none"}, "notes_on_the_results": {"notes": ["The conductivity would be 7% higher without four-phonon scattering, and 1% lower in the relaxation-time approximation.", "Our own correction for the longest sound waves, which phono3py's mesh samples poorly, gives 14% of the conductivity.", "By the fitted force constants, the lowest optical mode at Γ is 156 cm⁻¹, moving the atoms mostly along b, with 65% of its kinetic energy on Ge, 18% on N (10% on N1) and 18% on Na; and the lowest mode of the waves that double the cell, at the zone-boundary point q = (1, 0, 0), is 67 cm⁻¹, with 62% of its kinetic energy on Ge, 25% on N (22% on N2) and 13% on Na. A mode can be low because its atoms are heavy, so these shares needn't show which atom is held most loosely.", "A separate calculation of its harmonic spectrum, by frozen waves, found no imaginary mode at its own wavevectors."]}, "run_times": {"this_property": ["Drawing of randomly displaced supercells: 2 s on 4 vCPUs (Intel Xeon).", "r²SCAN single point, 82 runs: from 12 s (36 atoms, 9 k-points) to 32 s (60 atoms, 6 k-points) on 4 vCPUs (AMD EPYC), summing to 27 min.", "r²SCAN single point, 40 runs: from 8 s (48 atoms, 12 k-points) to 16 s (60 atoms, 12 k-points) on 16 vCPUs (AMD EPYC), summing to 6.8 min.", "r²SCAN DFPT permittivity and Born charges with their ground state (12 atoms, 72 k-points, further k-points of its own for the field's response): 17 s on 4 vCPUs (Intel Xeon 6975P-C).", "phono3py and FourPhonon, phonon Boltzmann transport with three-phonon scattering and randomly sampled four-phonon processes, after a fit of force constants to given forces (12 atoms, 810 three-phonon q-points): 4.0 min on 16 vCPUs (Intel Xeon).", "Together these used 4.7 vCPU-hours."]}}